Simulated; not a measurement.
{"formula": "NdAgPb", "space_group": "P6_3mc", "property": "surface energy and work function", "of": {"face": "(0 0 0 1)", "terminations": ["half a plane of Nd, with Ag at 1.47 Å beneath it as cut", "half a plane of Nd, with Pb at 1.69 Å beneath it as cut"]}, "method": {"name": "r²SCAN on a slab", "program": "our DFT code", "known_error": "In our r²SCAN tests, work functions were 0.2 eV too low on average and up to 0.7 (37 faces of 16 crystals), and five elements' mean surface energies within 21% of measurement; compounds' are untested."}, "notes": ["The surface stress is rough: in our test on one face of a metal, it went from 0.8 to 1.9 N/m with the mesh and the thickness.", "The cut leaves half of one plane on each side, and a face that ends in a whole plane can have very different values.", "The cut breaks 14.7 Nd–Ag (3.16 to 3.69 Å), 14.7 Nd–Pb (3.27 to 3.55 Å), 4.9 Ag–Pb (3.16 Å) and 4.9 Nd–Nd (3.87 Å) bonds per nm², for the two new faces together.", "The slab's two sides differ, so its energy and stress are their means, and any pair of numbers is in the order of the terminations.", "The slab is bare and stoichiometric. A learned potential (PET-OMat) chose its cut and starting positions, from which r²SCAN relaxed it, with its middle held. A reconstruction may have been missed, and no other thickness was tried.", "The values leave out spin–orbit coupling.", "The remaining notes are on the crystal's structure and ground state.", "Nd is calculated as trivalent, with its 4f electrons held in the core, so their moment and levels are left out. Its PAW file is pslibrary's, regenerated with an added f projector that was set by agreement with VASP.", "The ground state's values with spin–orbit coupling are our DFT code's without it, plus the changes that VASP finds in r²SCAN, since our DFT code can't add it with our PAW files that hold 4f electrons in the core."], "structure": {"cell": {"a": 4.853, "c": 7.733}, "sites": [["Nd", "2a", 0, 0, 0], ["Ag", "2b", "1/3", "2/3", 0.1899], ["Pb", "2b", "1/3", "2/3", 0.7815]], "relaxed_in": "r²SCAN", "starting_structure": "a calculated one from the Materials Project", "slab": {"atoms": 24, "thickness_A": 15.5, "surface_cell": {"a": 4.85, "b": 8.41, "gamma": 90.0}}}, "values": {"mean_surface_energy_J_per_m2": 1.14, "work_function_eV": [2.29, 2.66], "mean_tensile_surface_stress_averaged_over_directions_N_per_m": -0.2, "outer_atoms_move_out_from_slab_middle_A": [{"Nd": -0.46}, {"Nd": -0.34}]}, "ground_state": {"method": "r²SCAN", "program": "our DFT code", "energy_above_hull_meV_per_atom": 0, "magnetic_order_without_4f_moments": "none"}, "notes_on_the_results": {"notes": ["Another cut of this face gives 1.19 J/m², as the mean of its two sides."]}, "run_times": {"this_property": ["The learned potential PET-OMat, first guess at the structure, which DFT may not use (6 atoms): 7 s on 4 vCPUs (AMD EPYC).", "The learned potential PET-OMat, screening and relaxations of candidate slabs, 3 runs (at most 112 atoms): from 33 s (1 face) to 2.5 min (12 faces) on 16 vCPUs, summing to 3.7 min.", "Our DFT code, r²SCAN relaxation in a fixed cell, 6 runs (cell with vacuum): from 14 s (12 atoms, 64 k-points, 5 steps) to 3.6 min (60 atoms, 16 k-points, 5 steps) on 16 vCPUs (AMD EPYC), summing to 8.3 min.", "Our DFT code, r²SCAN single point, 7 runs: from 31 s (12 atoms, 756 k-points) to 4.7 min (60 atoms, 30 k-points, cell with vacuum) on 16 vCPUs (AMD EPYC), summing to 11 min.", "Our DFT code, r²SCAN single point, 4 runs: from 31 s (6 atoms, 1,296 k-points) to 3.1 min (6 atoms, 1,380 k-points) on 4 vCPUs (Intel Xeon), summing to 6.7 min.", "Together these used 6.5 vCPU-hours.", "These runs were for 6 cuts of its faces together."]}}